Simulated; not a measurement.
{"series": "Loss of H from InH2Z as a radical, in the gas", "what_changes": "the ligand Z, which stays", "about": "These values are gathered from the members' own records, and the series may have further members that aren't given here. A pair of members is compared in the methods that have both. The methods disagree on it if two put it in opposite orders, each by more than any stated margin, and it's otherwise too close to tell if one is within that margin. Signs are counted likewise. A percentage is null where the mean size is within the margin. Agreement between methods doesn't show that they're right.", "quantities": [{"quantity": "the reaction's enthalpy at 298 K, in kJ/mol", "methods_and_checks": ["Single points, in Gaussian bases, on PBE0-D3(BJ) structures, with shared vibrational and spin–orbit terms. CCSD(T) is in a triple-zeta basis, with MP2's correction to quadruple zeta. A member may never have been made. The check that follows covers only the members that are marked as within it. On 36 measured main-group bond enthalpies (nearly all to H, halogens or alkyls, and none of them to Ga or In), ωB97M-V is off by a mean of 10 kJ/mol (3.1%), and passes the marks that were set beforehand."], "members": [{"member": "InH3 (Z = H)", "ωB97M-V": 303.3, "PBE0-D3(BJ)": 288.2, "r²SCAN-D4": 289.4, "ωB97M(2)": 301.5, "CCSD(T)": 301.3}, {"member": "InH2Me (Z = Me)", "ωB97M-V": 302.2, "PBE0-D3(BJ)": 286.6, "r²SCAN-D4": 287.4, "ωB97M(2)": 300.0, "CCSD(T)": 299.8}, {"member": "InH2Et (Z = Et)", "ωB97M-V": 300.7, "PBE0-D3(BJ)": 284.2, "r²SCAN-D4": 285.0, "ωB97M(2)": 298.3, "CCSD(T)": 297.7}, {"member": "InH2(CF3) (Z = CF3, trifluoromethyl)", "ωB97M-V": 300.7, "PBE0-D3(BJ)": 284.0, "r²SCAN-D4": 284.1, "ωB97M(2)": 298.8, "CCSD(T)": 298.4}, {"member": "InH2(SiH3) (Z = SiH3, silyl)", "ωB97M-V": 297.0, "PBE0-D3(BJ)": 280.9, "r²SCAN-D4": 282.6, "ωB97M(2)": 295.2, "CCSD(T)": 294.0}, {"member": "InH2F (Z = F)", "ωB97M-V": 293.8, "PBE0-D3(BJ)": 277.2, "r²SCAN-D4": 277.2, "ωB97M(2)": 290.1, "CCSD(T)": 291.5}, {"member": "InH2Cl (Z = Cl)", "ωB97M-V": 293.4, "PBE0-D3(BJ)": 276.7, "r²SCAN-D4": 277.0, "ωB97M(2)": 290.9, "CCSD(T)": 290.8}, {"member": "InH2Br (Z = Br)", "ωB97M-V": 291.4, "PBE0-D3(BJ)": 274.5, "r²SCAN-D4": 274.9, "ωB97M(2)": 289.2, "CCSD(T)": 288.8}, {"member": "InH2I (Z = I)", "ωB97M-V": 288.9, "PBE0-D3(BJ)": 271.7, "r²SCAN-D4": 272.1, "ωB97M(2)": 287.0, "CCSD(T)": 285.8}, {"member": "InH2(NH2) (Z = NH2, amido)", "ωB97M-V": 306.7, "PBE0-D3(BJ)": 290.5, "r²SCAN-D4": 290.8, "ωB97M(2)": 303.7, "CCSD(T)": 304.0}, {"member": "InH2(NMe2) (Z = NMe2, dimethylamido)", "ωB97M-V": 306.9, "PBE0-D3(BJ)": 290.3, "r²SCAN-D4": 290.5, "ωB97M(2)": 303.4, "CCSD(T)": 304.1}, {"member": "InH2(NEtMe) (Z = NEtMe, ethylmethylamido)", "ωB97M-V": 304.6, "PBE0-D3(BJ)": 287.6, "r²SCAN-D4": 287.4, "ωB97M(2)": 301.3, "CCSD(T)": 301.9}, {"member": "InH2(NEt2) (Z = NEt2, diethylamido)", "ωB97M-V": 304.2, "PBE0-D3(BJ)": 287.1, "r²SCAN-D4": 286.8, "ωB97M(2)": 300.9, "CCSD(T)": 301.5}, {"member": "InH2(OH) (Z = OH, hydroxo)", "ωB97M-V": 294.1, "PBE0-D3(BJ)": 277.8, "r²SCAN-D4": 277.6, "ωB97M(2)": 291.4, "CCSD(T)": 292.6}, {"member": "InH2(OMe) (Z = OMe, methoxo)", "ωB97M-V": 296.2, "PBE0-D3(BJ)": 278.8, "r²SCAN-D4": 278.4, "ωB97M(2)": 293.2, "CCSD(T)": 294.2}, {"member": "InH2(OEt) (Z = OEt, ethoxo)", "ωB97M-V": 295.5, "PBE0-D3(BJ)": 277.8, "r²SCAN-D4": 277.4, "ωB97M(2)": 292.7, "CCSD(T)": 293.6}, {"member": "InH2(OiPr) (Z = OiPr, isopropoxo)", "ωB97M-V": 293.6, "PBE0-D3(BJ)": 275.7, "r²SCAN-D4": 275.3, "ωB97M(2)": 291.5, "CCSD(T)": 292.1}], "agreement": {"margin": 4.0, "all methods": {"on_each_member's_sign": {"agree": 17, "disagree": 0}, "on_each_pair's_order": {"agree": 78, "disagree": 0, "too_close_to_tell": 58}}, "PBE0-D3(BJ) against ωB97M-V": {"on_each_member's_sign": {"agree": 17, "disagree": 0}, "on_each_pair's_order": {"agree": 82, "disagree": 0, "too_close_to_tell": 54}, "mean_difference": -16.7, "mean_absolute_difference_as_percent_of_the_mean_size": 5.6, "mean_absolute_difference_in_changes_between_members_as_percent_of_their_mean_size": 12.3}, "r²SCAN-D4 against ωB97M-V": {"on_each_member's_sign": {"agree": 17, "disagree": 0}, "on_each_pair's_order": {"agree": 81, "disagree": 0, "too_close_to_tell": 55}, "mean_difference": -16.4, "mean_absolute_difference_as_percent_of_the_mean_size": 5.5, "mean_absolute_difference_in_changes_between_members_as_percent_of_their_mean_size": 21.1}, "ωB97M(2) against ωB97M-V": {"on_each_member's_sign": {"agree": 17, "disagree": 0}, "on_each_pair's_order": {"agree": 80, "disagree": 0, "too_close_to_tell": 56}, "mean_difference": -2.59, "mean_absolute_difference_as_percent_of_the_mean_size": 0.9, "mean_absolute_difference_in_changes_between_members_as_percent_of_their_mean_size": 11.1}, "CCSD(T) against ωB97M-V": {"on_each_member's_sign": {"agree": 17, "disagree": 0}, "on_each_pair's_order": {"agree": 85, "disagree": 0, "too_close_to_tell": 51}, "mean_difference": -2.42, "mean_absolute_difference_as_percent_of_the_mean_size": 0.8, "mean_absolute_difference_in_changes_between_members_as_percent_of_their_mean_size": 8.7}}}, {"quantity": "the length of the bond that breaks, in Å", "methods_and_checks": ["Relaxed in PBE0-D3(BJ), in the DFT code. On 33 measured gas-phase bond lengths, PBE0-D3(BJ) is off by a mean of 0.009 Å (0.5%), and passes the marks that were set beforehand."], "members": [{"member": "InH3 (Z = H)", "PBE0-D3(BJ)": 1.725}, {"member": "InH2Me (Z = Me)", "PBE0-D3(BJ)": 1.732}, {"member": "InH2Et (Z = Et)", "PBE0-D3(BJ)": 1.735}, {"member": "InH2(CF3) (Z = CF3, trifluoromethyl)", "PBE0-D3(BJ)": 1.714}, {"member": "InH2(SiH3) (Z = SiH3, silyl)", "PBE0-D3(BJ)": 1.731}, {"member": "InH2F (Z = F)", "PBE0-D3(BJ)": 1.704}, {"member": "InH2Cl (Z = Cl)", "PBE0-D3(BJ)": 1.706}, {"member": "InH2Br (Z = Br)", "PBE0-D3(BJ)": 1.708}, {"member": "InH2I (Z = I)", "PBE0-D3(BJ)": 1.71}, {"member": "InH2(NH2) (Z = NH2, amido)", "PBE0-D3(BJ)": 1.713}, {"member": "InH2(NMe2) (Z = NMe2, dimethylamido)", "PBE0-D3(BJ)": 1.713}, {"member": "InH2(NEtMe) (Z = NEtMe, ethylmethylamido)", "PBE0-D3(BJ)": 1.718}, {"member": "InH2(NEt2) (Z = NEt2, diethylamido)", "PBE0-D3(BJ)": 1.719}, {"member": "InH2(OH) (Z = OH, hydroxo)", "PBE0-D3(BJ)": 1.715}, {"member": "InH2(OMe) (Z = OMe, methoxo)", "PBE0-D3(BJ)": 1.714}, {"member": "InH2(OEt) (Z = OEt, ethoxo)", "PBE0-D3(BJ)": 1.715}, {"member": "InH2(OiPr) (Z = OiPr, isopropoxo)", "PBE0-D3(BJ)": 1.715}]}]}